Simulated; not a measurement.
{"formula": "Ti3Zn", "space_group": "Pm-3n", "property": "magnetic moments under pressure", "method": {"name": "r²SCAN, from cells of slightly less and more volume with the shape and atoms relaxed, at 0 K", "program": "dft", "known_error": "In our tests of r²SCAN on three strongly magnetic metals, the net moment's fall with pressure was within 12% of the measured one in two of them, but three times too small in YFe₂, and in 29 crystals whose d ln m/d ln V was 1 or more, another meta-GGA found no magnetic order in half, and typically differed by a factor of two in the rest."}, "caution": "The crystal's structure or ground state is in some doubt; see the notes after the results.", "structure": {"cell": {"a": 5.036}, "sites": [["Ti", "6c", 0.25, 0, 0.5], ["Zn", "2a", 0, 0, 0]], "relaxed_in": "r²SCAN", "starting_structure": "a calculated one from the Open Quantum Materials Database"}, "values": {"log_moment_slope_with_log_volume": 4.73, "hydrostatic_bulk_modulus_GPa": 114}, "ground_state": {"method": "r²SCAN", "program": "dft", "energy_above_hull_meV_per_atom": 10, "magnetic_order": "antiferromagnetic", "kind_of_order_is_decided_in_this_method": false}, "notes_on_the_results": {"notes": ["With 2% less and more volume (steps of 0.02 in ln V), and the shape and atoms relaxed, in the same magnetic order, the pressure changes by +2.38 and −2.20 GPa, which is a bulk modulus of 114 GPa.", "The integral of the spin density's size, which is 0.29 μB per atom, changes by −9.60% when squeezed and by +9.31% when stretched, so d ln m/d ln V is 4.73.", "The remaining notes are on the crystal's structure and ground state.", "The magnetic order is undecided, since the lowest states are too close to rank with confidence. DFT often gives a metal weak moments that the real one lacks, so this one's may not be real."]}, "run_times": {"this_property": ["r²SCAN relaxation in a fixed cell, 5 runs (16 atoms, 350 k-points, spin-polarised): from 44 s (2 steps) to 67 s (3 steps) on 16 vCPUs (AMD EPYC), summing to 4.6 min."]}}